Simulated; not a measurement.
{"series": "As on O's site in SnO2, at each charge, as a scatterer of heat", "what_changes": "the charge", "about": "These values are gathered from the members' own records, and the series may have further members that aren't given here. A pair of members is compared in the methods that have both. The methods disagree on it if two put it in opposite orders, each by more than any stated margin, and it's otherwise too close to tell if one is within that margin. Signs are counted likewise. A percentage is null where the mean size is within the margin. Agreement between methods doesn't show that they're right.", "quantities": [{"quantity": "the thermal resistivity that 1e20 defects per cm³ add at 300 K, in m K/kW", "methods_and_checks": ["Each value is from VASP's force constants in that method, our T-matrix for one defect, and phono3py's Boltzmann equation, with our own sum over the three lowest branches. HSE06 and PBEsol take part of their force constants from r²SCAN, so the three aren't independent. Scattering by free carriers is left out, and for dopants that give them the measured added resistivity is typically four times r²SCAN's. For other impurities r²SCAN's is typically off by a factor of 1.6, either way. Both missed our pass mark of 1.5. Defects nearly always lower the conductivity, so the tally of signs says little here."], "members": [{"member": "a charge of +5", "note": "In r²SCAN the guest has moved 1.5 Å off the site of the O that it replaces, so it isn't a plain substitution, and is more like an interstitial beside a vacancy.", "r²SCAN": 29.5}, {"member": "a charge of +3", "note": "In r²SCAN the guest has moved 1.3 Å off the site of the O that it replaces, so it isn't a plain substitution, and is more like an interstitial beside a vacancy.", "r²SCAN": 25.3, "HSE06": 24.3, "PBEsol": 30.3}]}, {"quantity": "the fall in the conductivity, as a mean over directions, at 300 K with 1e20 defects per cm³, in per cent", "methods_and_checks": ["Each value is from VASP's force constants in that method, our T-matrix for one defect, and phono3py's Boltzmann equation, with our own sum over the three lowest branches. HSE06 and PBEsol take part of their force constants from r²SCAN, so the three aren't independent. Scattering by free carriers is left out, and for dopants that give them the measured added resistivity is typically four times r²SCAN's. For other impurities r²SCAN's is typically off by a factor of 1.6, either way. Both missed our pass mark of 1.5. Defects nearly always lower the conductivity, so the tally of signs says little here."], "members": [{"member": "a charge of +5", "note": "In r²SCAN the guest has moved 1.5 Å off the site of the O that it replaces, so it isn't a plain substitution, and is more like an interstitial beside a vacancy.", "r²SCAN": 58.3}, {"member": "a charge of +3", "note": "In r²SCAN the guest has moved 1.3 Å off the site of the O that it replaces, so it isn't a plain substitution, and is more like an interstitial beside a vacancy.", "r²SCAN": 54.6, "HSE06": 53.8, "PBEsol": 53.9}]}, {"quantity": "the guest's mean stiffness against being moved alone, as a change in per cent from that of the atom that it replaces", "methods_and_checks": ["Each value is from VASP's force constants in that method, our T-matrix for one defect, and phono3py's Boltzmann equation, with our own sum over the three lowest branches. HSE06 and PBEsol take part of their force constants from r²SCAN, so the three aren't independent. Scattering by free carriers is left out, and for dopants that give them the measured added resistivity is typically four times r²SCAN's. For other impurities r²SCAN's is typically off by a factor of 1.6, either way. Both missed our pass mark of 1.5."], "members": [{"member": "a charge of +5", "note": "In r²SCAN the guest has moved 1.5 Å off the site of the O that it replaces, so it isn't a plain substitution, and is more like an interstitial beside a vacancy.", "r²SCAN": 63.0}, {"member": "a charge of +3", "note": "In r²SCAN the guest has moved 1.3 Å off the site of the O that it replaces, so it isn't a plain substitution, and is more like an interstitial beside a vacancy.", "r²SCAN": 32.0, "HSE06": 39.0, "PBEsol": 31.0}]}]}